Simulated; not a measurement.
{"title": "BH₃(g) + H* → BH₂* + H₂(g), at a surface Ge atom next to Ge on H-covered Si(001)-2×1", "sort": "exchange with a surface group", "process": "epitaxy on Si from the vapour, or its doping, pretreatment or contamination", "equation": "BH₃(g) + H* → BH₂* + H₂(g)", "surface": "H-covered Si(001)-2×1: rows of dimers, eight to a cell. Each dangling bond bears H. The site is the two atoms of one dimer (Ge and Ge), which each bear H. The step takes place at the first of those two atoms. In the equation, * marks a group on the surface.", "molecules": ["borane"], "series": [{"series": "exchange with a surface group, as the reaction changes (crystal: Si; face: (001)-2×1; cover of the other sites: H; at a surface Ge atom next to Ge)", "what_changes": "the reaction", "here": "BH₃(g) + H* → BH₂* + H₂(g)"}, {"series": "exchange with a surface group, as the site's atoms change (reaction: BH₃(g) + H* → BH₂* + H₂(g); crystal: Si; face: (001)-2×1; cover of the other sites: H)", "what_changes": "the site's atoms", "here": "at a surface Ge atom next to Ge"}], "method": {"slab": "The slab has 7 atomic layers, and was built at the bulk's r²SCAN+rVV10 lattice constants. Its lowest two layers are held, as is the underside's ending of H. The top's reconstruction and cover were chosen, and weren't tested against others. For this record DFT relaxed all but the 64 held atoms of the slab's 160 (Ge₂Si₁₁₀H₄₈), in a periodic cell of 15.37 by 15.37 Å at 90° (2.36 nm²) that is 25 Å high.", "dft": "Plane-wave PAW DFT in our DFT code, with a cutoff of 510 eV (around which the plane waves fade out), the single k-point (0.25, 0.25), Gaussian smearing of 0.02 eV and a dipole correction. Each gas is one molecule in a box, at the same cutoff. Structures were converged on r²SCAN+rVV10's own forces, to 0.03 eV/Å unless a doubt says otherwise, by our optimiser, in which a learned potential only chooses the next point. Each energy is then a single point with a search for lower electronic states, magnetic ones included. The values in HSE06-D3(BJ), rev-vdW-DF2, RPBE and ωB97M-V are such single points on r²SCAN+rVV10's structures, and not those methods' own minima or saddles. RPBE has no dispersion term, so can put a state that dispersion binds, as it does a large adsorbed molecule, far too high.", "search": "Paths were searched with the potential PET-MAD (PET-MAD-S 1.6, learned from r²SCAN without spin), with D3(BJ) added. From 1 choice of reacting atoms it relaxed 240 poses with the bonds half made, tried to climb from 14 of them to saddles, and drove the bonds from 78 other starts, and found 0 paths. A path, or another reaction altogether, may exist.", "zero_point_terms": "They are harmonic, from the vibrations of 10 atoms at and around the reacting bonds, with all the others held. Each is for r²SCAN+rVV10's own states, and needn't suit a method whose value is between others."}, "known_errors": ["This sort of step hasn't been checked against measurements. Where 17 of our saddles' energies from the gas were set against experiments, mostly for small molecules on silicon and metals, r²SCAN+rVV10 was off by 0.38 eV on average (70% of their mean size), and too low in 16. On the same structures the error was 0.30 eV (55%) in rev-vdW-DF2, 0.28 eV (51%) in RPBE.", "In 94 random steps of this kind, a second search with two to four times the tries found a path more than 0.1 eV lower, or one with no barrier, in 6, where barriers averaged 1.0 eV. Six slower ones hadn't ended, and neither search can find a mechanism that wasn't among its routes.", "On our structures, mostly of non-metals, VASP's single points repeated 133 of r²SCAN+rVV10's barriers to 0.008 eV on average (1% of their mean size), and 159 reaction energies to 0.012 eV (1%). A finer k-mesh moved such values by under 0.01 eV on average (under 1%), and by 0.17 eV at most.", "Energies are electronic ones, extrapolated to no smearing, with no zero-point, thermal or entropy terms and no spin–orbit coupling. They hold for this slab and coverage, and the slab's size wasn't varied for this case."], "reacting_bonds": {"where_the_product's_search_began": "the two bonds swap partners", "bonds_to_form": ["B161–Ge11", "H162–H159"], "bonds_to_break": ["B161–H162", "Ge11–H159"]}, "outcome": "No path for this step was found, so the barrier is unknown. One search ended thus: “The search with the potential found no path.” The product is the lowest that a separate search with the potential found, relaxed by DFT.", "values": [{"quantity": "barrier", "definition": "No path was found.", "eV": null}, {"quantity": "reaction energy", "definition": "The energy of the products apart less that of the reactants apart. It's negative where the step releases energy.", "eV": {"r²SCAN+rVV10": -0.28, "HSE06-D3(BJ)": -0.28, "rev-vdW-DF2": -0.39, "RPBE": -0.16, "ωB97M-V": -0.03}, "agreement": "The slab's 4 methods with dispersion agree on the sign, and span 0.36 eV, or 129% of r²SCAN+rVV10's value. RPBE, without dispersion, has the same sign as r²SCAN+rVV10.", "zero_point_term_to_add_eV": {"r²SCAN+rVV10": -0.07}}], "states": {"about": "All of these are r²SCAN+rVV10's, unless a key names another method. An atom's number is its place in the cell, and a bonded neighbour is any atom within about 1.3 times the sum of the covalent radii, which at a saddle can be a mere contact. Stiff vibrations are the harmonic ones above 1300 cm⁻¹, of the atoms around the reacting bonds alone. Bader's charges are left out where their basins were doubtful, and on a slab with covalent bonds between like atoms, where their signs can mislead. Löwdin's are on another scale, and are too positive by the electrons that their orbitals miss, as their mean shows. A slab's gap and edges are those of the whole thin slab at its k-points, surface states and underside included, so they aren't the material's own. Those points omit Γ, so they can overstate even the slab's gap, and serve only to compare states. Where a molecule has no bound empty level, its LUMO is a state of its box. The dipole is the whole cell's, and is positive where its positive end is on top.", "in_order": [{"state": "the surface before the step", "is": "a minimum", "lengths_Å": {"Ge11–H159": 1.54}, "stiff_vibrations_per_cm": [2061, 2067], "bonded_neighbours_Å": {"Ge11": "H159 1.54, Si23 2.39, Si27 2.39, Ge12 2.49", "H159": "Ge11 1.54"}, "loewdin_charges_e": {"Ge11": 0.05, "H159": -0.01, "mean of all atoms": 0.04}, "gap_eV": {"r²SCAN+rVV10": 1.99, "HSE06-D3(BJ)": 2.44}, "band_edges_from_the_vacuum_eV": {"r²SCAN+rVV10": {"highest_filled": -5.37, "lowest_empty": -3.38}, "HSE06-D3(BJ)": {"highest_filled": -5.62, "lowest_empty": -3.17}}, "dipole_e_Å": 0.21}, {"state": "the arriving gas", "is": "a molecule of BH₃", "lengths_Å": {"B161–H162": 1.19}, "stiff_vibrations_per_cm": [2560, 2691, 2692], "bonded_neighbours_Å": {"B161": "H163 1.19, H164 1.19, H162 1.19", "H162": "B161 1.19"}, "loewdin_charges_e": {"B161": 0.02, "H162": 0.06, "mean of all atoms": 0.05}, "homo_lumo_gap_eV": {"r²SCAN+rVV10": 6.27, "HSE06-D3(BJ)": 7.17}}, {"state": "the surface after the step", "is": "a minimum", "lengths_Å": {"B161–Ge11": 1.98}, "stiff_vibrations_per_cm": [2015, 2507, 2597], "bonded_neighbours_Å": {"Ge11": "B161 1.98, Si27 2.38, Si23 2.38, Ge12 3.04", "B161": "H164 1.20, H163 1.20, Ge11 1.98, Ge12 2.19"}, "loewdin_charges_e": {"Ge11": 0.35, "B161": -0.57, "mean of all atoms": 0.04}, "gap_eV": {"r²SCAN+rVV10": 1.63, "HSE06-D3(BJ)": 2.13}, "band_edges_from_the_vacuum_eV": {"r²SCAN+rVV10": {"highest_filled": -5.52, "lowest_empty": -3.89}, "HSE06-D3(BJ)": {"highest_filled": -5.78, "lowest_empty": -3.65}}, "dipole_e_Å": 0.0, "other_bonds_since_the_reactants": "Ge12–B161 formed"}, {"state": "the leaving gas", "is": "a molecule of H₂", "lengths_Å": {"H162–H159": 0.74}, "stiff_vibrations_per_cm": [4430], "bonded_neighbours_Å": {"H159": "H162 0.74", "H162": "H159 0.74"}, "loewdin_charges_e": {"H159": 0.04, "H162": 0.04, "mean of all atoms": 0.04}, "homo_lumo_gap_eV": {"r²SCAN+rVV10": 10.91, "HSE06-D3(BJ)": 11.48}}]}, "structures": {"about": "Positions in Å of the reacting groups and the atoms that hold them, with the vacuum along +z. The slab is periodic in its plane, so two bonded atoms may be printed a cell apart. The minima and saddles are r²SCAN+rVV10's.", "the surface before the step": "Ge11 8.36 7.69 15.03; Ge12 10.85 7.69 15.03; Si23 7.79 5.74 13.77; Si27 7.79 9.63 13.77; H159 7.81 7.69 16.46", "the surface after the step": "Ge11 8.19 7.69 15.04; Ge12 11.23 7.69 15.16; Si23 7.76 5.73 13.76; Si27 7.76 9.65 13.76; B161 9.51 7.69 16.53; H163 9.63 6.64 17.11; H164 9.63 8.73 17.11"}, "run_times": ["relaxations with the learned potential PET-MAD and D3(BJ) (160 atoms): 35 s on 8 vCPUs (AMD EPYC).", "search for the step's paths with the learned potential PET-MAD and D3(BJ), 2 runs (164 atoms): 7,970 to 10,144 s each on 16 vCPUs (AMD EPYC).", "search for the lowest product with the learned potential PET-MAD and D3(BJ) (164 atoms): 261 s on 16 vCPUs (AMD EPYC).", "r²SCAN+rVV10 relaxation in our DFT code, with the learned potential PET-MAD choosing the steps, 2 runs (160 to 162 atoms): 67 to 130 s each on 16 vCPUs (AMD EPYC).", "r²SCAN+rVV10 single point in our DFT code, with a search for lower electronic states, 2 runs (160 to 162 atoms): 87 to 182 s each on 16 vCPUs (AMD EPYC, Intel Xeon).", "r²SCAN+rVV10 relaxation of a molecule in our DFT code, with the learned potential PET-MAD choosing the steps, 2 runs (2 to 4 atoms): 16 to 18 s each on 8 vCPUs (AMD EPYC, Intel Xeon).", "r²SCAN+rVV10 single point of a molecule in our DFT code, with a search for lower electronic states, 2 runs (2 to 4 atoms): 20 to 24 s each on 8 vCPUs (AMD EPYC).", "rev-vdW-DF2 single point of a molecule in our DFT code, with a search for lower electronic states, 2 runs (2 to 4 atoms): 9 to 11 s each on 8 vCPUs (AMD EPYC).", "RPBE single point of a molecule in our DFT code, with a search for lower electronic states, 2 runs (2 to 4 atoms): 6 to 7 s each on 8 vCPUs (AMD EPYC).", "HSE06-D3(BJ) single point of a molecule in our DFT code, with a search for lower electronic states, 2 runs (2 to 4 atoms): 12 s each on 8 vCPUs (AMD EPYC).", "ωB97M-V single point of a molecule in our DFT code, with a search for lower electronic states, 2 runs (2 to 4 atoms): 25 to 31 s each on 8 vCPUs (AMD EPYC).", "rev-vdW-DF2 single point in our DFT code, with a search for lower electronic states, 2 runs (160 to 162 atoms): 60 to 69 s each on 16 vCPUs (AMD EPYC).", "RPBE single point in our DFT code, with a search for lower electronic states, 2 runs (160 to 162 atoms): 40 to 168 s each on 16 vCPUs (AMD EPYC, Intel Xeon).", "HSE06-D3(BJ) single point in our DFT code, with a search for lower electronic states, 2 runs (160 to 162 atoms): 26 s each on one H200.", "ωB97M-V single point in our DFT code, with a search for lower electronic states, 2 runs (160 to 162 atoms): 59 to 69 s each on one H200.", "r²SCAN+rVV10 force constants by finite differences in our DFT code, 2 runs (160 to 162 atoms): 331 to 503 s each on 16 vCPUs (AMD EPYC).", "r²SCAN+rVV10 force constants by finite differences in our DFT code, 2 runs (2 to 4 atoms): 25 to 39 s each on 8 vCPUs (AMD EPYC)."]}